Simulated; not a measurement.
{"formula": "NbCoRhZn", "space_group": "F-43m", "property": "relaxed structure and formation energy", "method": {"name": "r²SCAN", "program": "dft", "known_error": "On magnetic metals in our tests, it missed measured formation enthalpies by 0.08 eV per atom and volumes by 2% on average. Its competing phases and elements may have used any of our builds. Put on one zero, their energies agreed within 0.13 meV per atom in nine of ten, but about one magnetic run in fifty ended in another state."}, "notes": ["A learned potential took the relaxation's first steps, and DFT finished it. No distortion of lower symmetry was looked for, except any that an order of spins or orbitals brings, so the crystal may be unstable against one.", "The hull is built from a list of measured and predicted phases of these elements, in the same method. Most of those were relaxed by a learned potential and then loosely by DFT, which in a few left the potential's cell as it was.", "In our tests the cohesive energies of 22 transition metals missed by 0.4 eV per atom on average, and a compound carries its elements' errors in proportion.", "The states at the Fermi level are averaged over about 0.1 eV.", "Our list of phases has no other structure of this formula, so none was compared.", "r²SCAN puts the magnetic metals Cr, Fe and Co too low in energy beside many of their compounds, so one that has been made can seem unstable, most of all where that element is among its competing phases. In our tests, the formation energies of CoSb, Co₂P, Zr₂Co, HfCo₂, FeGe, FeSi and Cr₃Si lay about 0.1 to 0.2 eV per atom above measured ones, but those of Pt's alloys with Cr or Fe (CrPt₃, FePt, FePt₃ and Fe₃Pt) lay about as far below.", "r²SCAN can give a metal moments that are too large, or that the real one lacks, and can choose the wrong order."], "caution": "Some of these results are doubtful; see the notes after them.", "values": {"formation_energy_eV_per_atom": -0.364, "energy_above_hull_meV_per_atom": 25, "cohesive_energy_eV_per_atom": 4.88, "band_gap_eV": 0.0, "states_at_fermi_level_per_eV_per_atom": 0.41, "unenhanced_sommerfeld_coefficient_mJ_per_K2_per_mol_of_atoms": 0.97, "density_g_per_cm3": 9.53, "volume_Å3_per_atom": 13.95, "magnetic_order": "antiferromagnetic", "kind_of_order_is_decided_in_this_method": true, "net_moment_μB_per_formula_unit": 0.0, "dimensions_of_bonding": 3, "is_polar": false, "nearest_neighbours_Å": {"Co–Zn": 2.63, "Nb–Co": 2.63, "Nb–Rh": 2.63}, "neighbours": {"Nb": "4 Co at 2.63 Å, 4 Rh at 2.63 Å and 6 Zn at 3.03 Å", "Co": "4 Nb at 2.63 Å, 4 Zn at 2.63 Å and 6 Rh at 3.03 Å", "Rh": "4 Nb at 2.63 Å, 4 Zn at 2.63 Å and 6 Co at 3.03 Å", "Zn": "4 Co at 2.63 Å, 4 Rh at 2.63 Å and 6 Nb at 3.03 Å"}, "lowest_mixture_of_other_formulas": [{"formula": "NbCo2Zn", "space_group": "Fm-3m", "share_of_atoms": 0.5, "formation_energy_eV_per_atom": -0.182, "structure_is_from": "the Materials Project"}, {"formula": "NbRh2Zn", "space_group": "I4/mmm", "share_of_atoms": 0.5, "formation_energy_eV_per_atom": -0.595, "structure_is_from": "OQMD"}], "energy_above_that_mixture_meV_per_atom": 25}, "structure": {"cell": {"a": 6.066}, "sites": [["Nb", "4a", 0, 0, 0], ["Co", "4c", 0.25, 0.25, 0.25], ["Rh", "4d", 0.75, 0.75, 0.75], ["Zn", "4b", 0.5, 0.5, 0.5]], "relaxed_in": "r²SCAN", "before_relaxation": {"source": "a calculated one from the Alexandria database", "space_group": "I-4m2", "cell": {"a": 4.002, "c": 7.02}, "sites": [["Nb", "2a", 0, 0, 0], ["Co", "2c", 0, 0.5, 0.25], ["Rh", "2d", 0, 0.5, 0.75], ["Zn", "2b", 0, 0, 0.5]]}}, "notes_on_the_results": {"notes": ["The crystal's relaxation moved far from the starting structure.", "The crystal's relaxation began in space group I-4m2 with 4 atoms in the primitive cell, and ended within 0.03 Å of the higher symmetry of space group F-43m.", "The formation energy is relative to bcc Nb, ferromagnetic fcc Co (lower in r²SCAN than its usual form), fcc Rh and hcp Zn."]}, "run_times": {"relaxation_and_ground_state": ["The learned potential PET-OMat, first guess at the structure, which DFT may not use (4 atoms): 12 s on 4 vCPUs (AMD EPYC).", "r²SCAN single point, 22 runs: from 7 s (4 atoms, 200 k-points, spin-polarised) to 45 s (16 atoms, 200 k-points, spin-polarised, light settings) on 4 vCPUs (AMD EPYC), summing to 6.8 min.", "r²SCAN single point, 6 runs (spin-polarised): from 13 s (8 atoms, 800 k-points) to 37 s (16 atoms, 256 k-points, light settings) on 16 vCPUs (AMD EPYC), summing to 2.0 min.", "r²SCAN relaxation, 2 runs (4 atoms, 800 k-points, spin-polarised): 39 s (6 steps) and 48 s (5 steps) on 4 vCPUs (AMD EPYC).", "r²SCAN relaxation, 10 runs (spin-polarised): from 17 s (8 atoms, 405 k-points, 5 steps) to 43 s (16 atoms, 200 k-points, 8 steps) on 16 vCPUs (AMD EPYC), summing to 4.6 min.", "r²SCAN single point with band energies (8 atoms, 768 k-points, bands at 308 k-points, spin-polarised): 34 s on 16 vCPUs (AMD EPYC).", "Together these used 2.5 vCPU-hours."]}}